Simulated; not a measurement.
{"formula": "CaGaAl", "space_group": "P6_3mc", "property": "Bader charges", "method": {"name": "r²SCAN, with Bader's analysis of the density", "program": "our DFT code", "known_error": "In our tests on over 100 crystals, our DFT code's and VASP's mean charges of an element differed by 0.01 e in the median, and by about 0.3 e at most, in perchlorates, where our DFT code's match a calculation with all the electrons."}, "notes": ["A Bader charge is not an oxidation state: in a salt it's usually smaller, and in an alloy it also counts how the atoms share the space.", "Our own script averages the atoms' charges, and gives any maximum of the density on a bond between two like atoms of a non-metal or metalloid to those atoms.", "Electrons between the atoms, as in an electride, count as an atom's unless the density has a maximum there."], "values": {"mean_charges_e": {"Ca": 1.3, "Ga": -1.65, "Al": 0.34}, "mean_basin_volumes_Å3": {"Ca": 14.1, "Ga": 31.4, "Al": 19.5}}, "structure": {"cell": {"a": 4.511, "c": 7.368}, "sites": [["Ca", "2a", 0, 0, 0], ["Ga", "2b", "1/3", "2/3", 0.1987], ["Al", "2b", "1/3", "2/3", 0.7846]], "relaxed_in": "r²SCAN", "starting_structure": "a calculated one from the Alexandria database"}, "ground_state": {"method": "r²SCAN", "program": "our DFT code", "energy_above_hull_meV_per_atom": 3, "magnetic_order": "none"}, "run_times": {"this_property": ["Our DFT code, r²SCAN single point with Bader charges (6 atoms, 847 k-points): 18 s on 4 vCPUs (Intel Xeon)."]}}